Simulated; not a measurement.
{"formula": "Mg3HgTe4", "space_group": "P-43m", "property": "point defect", "of": {"defect": "Mg on Hg's site"}, "method": {"name": "r²SCAN+rVV10 supercell at one k-point, searched from several starting structures in PBEsol, corrected for its size, and set against HSE06's band edges", "program": "VASP 6.6.1, with our DFT code for the band edges and the permittivity, and pydefect 0.10.1 for the correction", "known_error": "This sort of defect wasn't checked systematically, but donors' levels deeper than 0.1 eV were 0.4 eV from measured ones on average, and anion vacancies' 0.6 eV; formation energies were 0.5 eV off for Schottky and Frenkel pairs, nearly all in halides, and a like calculation of neutral oxygen vacancies was 0.8 eV off."}, "notes": ["Charges from +2 to −2 were calculated, in a supercell of 48 atoms whose images lie 11.2 Å apart. There, at one mean-value k-point, away from Γ, VASP relaxed 16 defect structures with PBEsol, and then, with r²SCAN+rVV10, the best at each charge that the defect held. A relaxation stops, often at its first step in the second functional, once it is predicted to gain under 4 meV more in the first or 8 meV in the second, and that gain is counted. One that runs out of steps may have up to 50 meV left. The size correction (after Kumagai and Oba) uses a static permittivity of 10.0.", "An electron that might trap itself beside it wasn't sought. Only the nearest neighbours are listed, so longer bonds may be left out.", "The remaining notes are on the crystal's structure and ground state.", "The gap in r²SCAN+rVV10 is typically 20 to 30% too narrow, by our tests.", "With spin–orbit coupling a gap in r²SCAN+rVV10 is usually too narrow, so it needn't be nearer the real one than the gap without."], "structure": {"cell": {"a": 6.459}, "sites": [["Mg", "3c", 0, 0.5, 0.5], ["Hg", "1a", 0, 0, 0], ["Te", "4e", 0.2538, 0.2538, 0.2538]], "relaxed_in": "r²SCAN+rVV10", "starting_structure": "a calculated one, made by putting other elements into a structure from the Materials Project or the Crystallography Open Database and relaxing it with the learned potential PET-OMat"}, "values": {"host_band_gap_eV": 1.99, "stable_charges": [0], "transition_levels": [], "formation_energy_with_fermi_level_at_valence_band_top_eV": {"+2": 0.9, "0": -0.05}, "formation_energy_with_fermi_level_in_mid_gap_eV": -0.05, "growth_for_these_energies": {"favours_the_defect": "most", "chemical_potentials_from_elements_at_0_K_eV": {"Mg": -1.74, "Hg": 0.0}, "in_equilibrium_with": ["the phases into which the crystal would decompose, in its place", "solid HgTe from the Materials Project", "solid MgTe from the Materials Project"]}}, "ground_state": {"method": "r²SCAN+rVV10", "program": "our DFT code", "energy_above_hull_meV_per_atom": 10, "magnetic_order": "none"}, "notes_on_the_results": {"notes": ["Aligned by the mean electrostatic potential, HSE06's valence-band top lies 0.25 eV below r²SCAN+rVV10's, and its conduction-band bottom 0.18 eV above r²SCAN+rVV10's, whose gap is 1.55 eV with the supercell's settings. These values leave out spin–orbit coupling, which narrows the ground state's gap by 0.24 eV. Unless it is said below, a deep level stays put while those edges move, so its depth changes by that edge's shift.", "The defect is neutral at every Fermi level, with no level in the gap. No positive state was found to be stable in the gap (though the crossing (+2/0) lies only 0.47 eV inside the valence band).", "At a charge of 0, it has 4 Te at 2.80 Å, where Hg had 4 Te at 2.84 Å.", "These energies put the crystal 10 meV per atom above its competing phases of other formulas, which is within the functional's error, so it is taken as level with them, which narrows the chemical potentials' range or fixes them.", "When neutral it costs about nothing, so it mixes freely with the host."]}, "run_times": {"this_property": ["Our DFT code, r²SCAN single point, 2 runs (8 atoms): 6 s (128 k-points) and 9 s (32 k-points) on 4 vCPUs (AMD EPYC).", "Our DFT code, r²SCAN single point with band energies, 3 runs (8 atoms): from 5 s (32 k-points, bands at 4 k-points) to 6 s (5×5×5 k-mesh, bands at 4 k-points) on 4 vCPUs, summing to 17 s.", "Our DFT code, HSE06 single point (8 atoms, 32 k-points): 12 s on 16 vCPUs (AMD EPYC).", "Our DFT code, r²SCAN DFPT Γ-point phonons, permittivity and Born charges with their ground state (8 atoms, 54 k-points, further k-points of its own for the field's response): 3.1 min on 4 vCPUs (Intel Xeon Platinum 8488C).", "pydefect, finite-size charge corrections, 15 runs: 2 to 3 s each on 4 vCPUs (AMD EPYC), summing to 38 s.", "Its runs, timed or not, include those on the perfect crystal, and any on an element, but not those behind its hull of competing phases."]}}